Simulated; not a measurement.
{"formula": "Hf3PN6", "space_group": "Cmc2_1", "property": "plasma frequency and Fermi velocity", "method": {"name": "r²SCAN", "program": "The DFT code and BoltzTraP2 26.3.1", "known_error": "In our tests on 28 metals, its plasma frequencies missed the measured ones by 13% in the median and were mostly too high, most of all in the magnets Fe and FeSn, at 1.7 and 2.6 times the measured."}, "notes": ["BoltzTraP2 interpolated the bands from 396 irreducible k-points. The sums over the Fermi surface are at 300 K, without spin–orbit coupling. The plasma frequency is Drude's, unscreened. All electrons are taken to have one mean free path λ, which isn't calculated. Correlations that make electrons heavier are left out."], "caution": "Some of these results are doubtful; see the notes after them.", "values": {"plasma_frequency_eV": 2.6, "rms_fermi_velocity_1e5_m_per_s": 5.71, "resistivity_times_mean_free_path_1e-16_ohm_m2": 44.0, "lowest_plasma_frequency_eV": 0.39, "highest_plasma_frequency_eV": 4.47, "resistivity_times_mean_free_path_along_best_axis_1e-16_ohm_m2": 15.2, "resistivity_times_mean_free_path_along_worst_axis_1e-16_ohm_m2": 923}, "structure": {"cell": {"a": 8.611, "b": 10.758, "c": 4.886}, "sites": [["Hf", "4a", 0, 0.1068, 0], ["Hf", "8b", 0.187, 0.392, 0.0475], ["P", "4a", 0, 0.3035, 0.5927], ["N", "4a", 0, 0.2891, 0.2629], ["N", "4a", 0, 0.4467, 0.7186], ["N", "8b", 0.1514, 0.2392, 0.7415], ["N", "8b", 0.1604, 0.0121, 0.2845]], "relaxed_in": "r²SCAN", "starting_structure": "a calculated one from the Alexandria database"}, "ground_state": {"method": "r²SCAN", "program": "dft", "energy_above_hull_meV_per_atom": 74, "magnetic_order": "none"}, "notes_on_the_results": {"notes": ["The plasma frequency is 4.47 eV along c, 0.44 along b and 0.39 along a, with a root mean square of 2.60. On their own k-mesh, these sums have 0.090 states per eV and atom at the Fermi level.", "The resistivity times λ is 15.2 × 10⁻¹⁶ Ω m² along c, 846 along a and 923 along b, with a harmonic mean of 44.0.", "Its free electrons move almost only along one direction. Such a metal often opens a gap by a Peierls distortion, which needs a larger cell or less symmetry than the relaxation allows."]}, "run_times": {"this_property": ["r²SCAN single point with band energies, 5 runs (20 atoms, 200 k-points): from 21 s (bands at 64 k-points) to 66 s (bands at 396 k-points) on 16 vCPUs (AMD EPYC), summing to 3.7 min.", "BoltzTraP2, band interpolation and Boltzmann transport, 3 runs (20 atoms, 4 bands): from 2 s (64 irreducible k-points) to 3 s (396 irreducible k-points) on 4 vCPUs (Intel Xeon), summing to 7 s.", "Together these used 59 vCPU-minutes."]}}